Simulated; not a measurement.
{"case": "N in place of Si at the interface of NiSi(010) on Si(001)", "method": "The results below are calculated by density functional theory, and not measured. Each follows the name of its functional. The learned potential PET-MAD relaxed 254 starting structures. From its lowest, undistorted sites and displacements of the best, r²SCAN in our DFT code (PAW, 500 eV, Gaussian smearing of 0.1 eV) relaxed 36 to 0.02 eV/Å on a shifted 3×3 k-mesh, and gave the listed sites' values on 6×6. The slab has a dipole correction. Its two ends are held, at the distance that PET-MAD's relaxation or else the clean cell gave, unless r²SCAN's stress across it was over 0.3 GPa and so reset that. HSE06, also in our DFT code, ran on the whole cell at r²SCAN's structures. Its value is its difference from r²SCAN on 4×4, added to r²SCAN's. Taking that on 3×3 instead moves the energies and shifts that are given by up to 0.03 eV. For 6 of HSE06's sites our DFT code warned that a state with a gap or unpaired electrons might lie lower, which wasn't pursued. Band edges are the bulk crystal's in the same functional, placed in the cell by the potential at its atoms. For the lower density, only each region's lowest site, and any undistorted rival of a distorted one, were relaxed again by r²SCAN in a wider cell, with spin where they had it and values on 3×3. The meshes leave a change of under about 0.03 eV between the densities unresolved. A site has spin only where a moment is given. Nothing has spin–orbit coupling.", "check_against_measurements": "This method failed its check against measurements: r²SCAN missed 14 segregation and partition energies at silicides and germanides by 0.46 eV (root mean square), against 0.28 eV for guessing zero, though nearly all of those rest on one study each and about half weren't at equilibrium. Its shifts at the lowest site missed 22 measured changes in the effective barrier, mostly at unknown densities of dopant, by 0.26 eV, against 0.29 eV for guessing no change, and had the right sign for only 11 of the 15 that were 0.1 eV or more. No measurement tested the segregation energy from the semiconductor's interior, which site is lowest, the barriers themselves, or any value in HSE06 or at the lower density.", "numerical_checks": "In 24 cases at contacts, r²SCAN single points in VASP came within 0.08 eV of our DFT code's for one segregation energy each and any shift, and a finer k-mesh moved those by up to 0.04 eV. A longer search found no lower site for that energy but for a form of Se in Si that only a dense sheet can take. A slab thinner by a fifth moved four dopants' energies at one contact by up to 0.07 eV from the semiconductor's interior and 0.13 eV from the metal's.", "limits": "This is one ordered interface at 0 K, with one dopant atom in each cell. It has no steps, dislocations, vacancies, clusters or second phases, which can dominate a real sample, and nothing tests whether so much of the dopant would dissolve.", "interface": "Calculated figures here are r²SCAN's, unless another method is named. NiSi (MnP type, space group Pnma, with a = 5.11, b = 3.35 and c = 5.57 Å before straining) is laid with its (010) face on Si(001), and its [0 0 1] direction along the semiconductor's [1 0 0]. The semiconductor has r²SCAN's own lattice, and the contact is strained to fit it, by −2.2% along that direction and +6.6% across it. This orientation was picked because it fits a small cell, and needn't be the one in which a real film grows. The Si ends in a plane of 4 Si. The next plane has 2 Si, and the one over it 4 Ni and 4 Si. At the interface, 2 Si lie off the contact's own sites, and are counted with it. The bonds from the semiconductor to the contact, up to 1.2 times the sum of the covalent radii, are 6 Si–Ni of 2.38 to 2.42 Å and 4 Si–Si of 2.37 to 2.39 Å. The slab has 29 Å of the semiconductor under 16 Å of the contact. The contact's far face is held on the strained crystal's sites, and is bare. Hydrogen closes every bond of the semiconductor's far face. The learned potential PET-MAD searched over where each crystal ends and how the two lie, with single atoms of Ni and Si added or removed, and r²SCAN relaxed 10 of its lowest structures. The lowest of those was taken. Short anneals with that potential then found no lower arrangement of the same atoms. The search may have missed a lower structure, and kept only abrupt ones, so any mixing or further reaction of the two crystals is left out. The structure wasn't compared with a measured one.", "definitions": "The segregation energy is that of the cell with N on the lowest site found at the interface, less that with it on the lowest found in one side's interior, both in place of Si. It is negative where the dopant prefers the interface, which reaches from about 3.8 Å under the boundary to 4.1 Å over it. The boundary is the height at which Si, below, meets NiSi. The energies in sites count from that lowest site at the interface. Every cell is neutral and has one dopant, so in an interior too the dopants form a sheet. Its carriers can pass to the other side, 1 to 2 nm away, so that reference isn't a bulk crystal's at a set Fermi level. The shift is the doped cell's barrier for electrons less the clean cell's, from the electrostatic potential at the deep atoms of each side, so that it includes any band bending in the first 1 to 2 nm. The barrier for holes changes by as much the other way. A barrier lies between the Fermi level and a band edge of bulk Si, and is negative where the Fermi level is in that band. N was also tried in place of Ni or as an interstitial, with DFT only where the potential put that near the lowest. Sites that replace different atoms are compared at the chemical potentials that the crystals Si and NiSi set.", "warnings": ["Some of these results are doubtful; see the notes after them."], "dopant_density_in_1e14_per_cm2": 1.69, "segregation_energy_eV": {"from the interior of Si": {"r2SCAN": -1.93, "HSE06": -1.9}, "from the interior of NiSi": {"r2SCAN": -3.27, "HSE06": -3.48}}, "electron_barrier_shift_eV": {"r2SCAN": 0.11, "HSE06": 0.14}, "lowest_site_at_the_interface": {"relaxed_in": "r2SCAN", "place": "the first atomic layer of NiSi", "sort": "in place of Si", "height_over_the_boundary_A": 0.5, "neighbours": "3 Si at 1.76 to 1.80 Å", "replaces_atom": 103, "moved_off_that_site_A": 0.9}, "partition_energy_eV": {"inside NiSi less inside Si": {"r2SCAN": 1.34, "HSE06": 1.58}}, "barriers_eV": {"r2SCAN": {"clean": {"for electrons": 0.51, "for holes": 0.27}, "doped": {"for electrons": 0.62, "for holes": 0.16}}, "HSE06": {"clean": {"for electrons": 0.69, "for holes": 0.46}, "doped": {"for electrons": 0.83, "for holes": 0.32}}}, "at_a_lower_density_in_r2SCAN": {"dopant_density_in_1e14_per_cm2": 0.84, "segregation_energy_eV": {"from the interior of Si": -2.13, "from the interior of NiSi": -3.35}, "electron_barrier_shift_eV": 0.06, "neighbours_at_the_interface": "3 Si at 1.76 to 1.79 Å"}, "over_all_sorts_of_site_in_r2SCAN": {"lowest_sort": {"at the interface": "as an interstitial", "inside Si": "as an interstitial", "inside NiSi": "in place of Ni"}, "segregation_energy_eV": {"from the interior of Si": -2.06, "from the interior of NiSi": -1.07}, "electron_barrier_shift_eV": -0.25}, "sites": [{"relaxed_in": "r2SCAN", "place": "the interior of Si", "sort": "in place of Si", "height_over_the_boundary_A": -15.7, "neighbours": "3 Si at 1.83 to 1.86 Å", "replaces_atom": 43, "moved_off_that_site_A": 0.5, "moment_muB": {"r2SCAN": 1.0}, "counts_as_the_interface": false, "energy_eV": {"r2SCAN": 1.93}}, {"relaxed_in": "r2SCAN", "place": "the interior of Si", "sort": "as an interstitial", "height_over_the_boundary_A": -15.6, "neighbours": "3 Si at 1.72 to 1.82 Å", "moment_muB": {"r2SCAN": 1.0}, "counts_as_the_interface": false, "energy_eV": {"r2SCAN": 1.76}}, {"relaxed_in": "r2SCAN", "place": "the interior of Si", "sort": "as an interstitial", "height_over_the_boundary_A": -15.3, "neighbours": "3 Si at 1.72 to 1.76 Å", "largest_move_of_another_atom_A": 0.7, "moment_muB": {"r2SCAN": 0.9}, "counts_as_the_interface": false, "energy_eV": {"r2SCAN": 1.72}, "raises_the_upper_ends_levels_against_the_lowers_by_eV": {"r2SCAN": 0.31}}, {"relaxed_in": "r2SCAN", "place": "the interior of Si", "sort": "in place of Si", "height_over_the_boundary_A": -15.3, "neighbours": "4 Si at 2.02 to 2.03 Å", "replaces_atom": 43, "counts_as_the_interface": false, "energy_eV": {"r2SCAN": 1.93, "HSE06": 1.9}, "raises_the_upper_ends_levels_against_the_lowers_by_eV": {"r2SCAN": 0.19}}, {"relaxed_in": "r2SCAN", "place": "the seventh atomic layer of Si", "sort": "in place of Si", "height_over_the_boundary_A": -8.5, "neighbours": "4 Si at 2.02 to 2.03 Å", "replaces_atom": 48, "counts_as_the_interface": false, "energy_eV": {"r2SCAN": 1.9}, "raises_the_upper_ends_levels_against_the_lowers_by_eV": {"r2SCAN": 0.2}}, {"relaxed_in": "r2SCAN", "place": "the third atomic layer of Si", "sort": "in place of Si", "height_over_the_boundary_A": -3.4, "neighbours": "3 Si at 1.80 to 1.84 Å", "replaces_atom": 79, "moved_off_that_site_A": 0.6, "largest_move_of_another_atom_A": 1.1, "counts_as_the_interface": true, "energy_eV": {"r2SCAN": 1.42, "HSE06": 1.26}, "electron_barrier_shift_eV": {"r2SCAN": -0.26, "HSE06": -0.3}}, {"relaxed_in": "r2SCAN", "place": "the first atomic layer of Si", "sort": "in place of Si", "height_over_the_boundary_A": -1.1, "neighbours": "3 Si at 1.77 to 1.82 Å", "replaces_atom": 81, "moved_off_that_site_A": 1.2, "counts_as_the_interface": true, "energy_eV": {"r2SCAN": 0.02, "HSE06": -0.02}, "electron_barrier_shift_eV": {"r2SCAN": 0.0, "HSE06": 0.0}}, {"relaxed_in": "r2SCAN", "place": "the interface", "sort": "as an interstitial", "height_over_the_boundary_A": 0.0, "neighbours": "4 Si at 1.84 to 1.92 Å", "largest_move_of_another_atom_A": 0.8, "counts_as_the_interface": true, "energy_eV": {"r2SCAN": -0.34, "HSE06": -0.55}, "electron_barrier_shift_eV": {"r2SCAN": -0.25, "HSE06": -0.31}}, {"relaxed_in": "r2SCAN", "place": "the interface", "sort": "in place of Ni", "height_over_the_boundary_A": 0.2, "neighbours": "3 Si at 1.76 to 1.78 Å", "replaces_atom": 87, "moved_off_that_site_A": 1.3, "counts_as_the_interface": true, "energy_eV": {"r2SCAN": -0.31}, "electron_barrier_shift_eV": {"r2SCAN": 0.08}}, {"relaxed_in": "r2SCAN", "place": "the first atomic layer of NiSi", "sort": "in place of Si", "height_over_the_boundary_A": 0.4, "neighbours": "3 Si at 1.83 to 1.86 Å and 1 Ni at 2.19 Å", "replaces_atom": 103, "largest_move_of_another_atom_A": 0.9, "counts_as_the_interface": true, "energy_eV": {"r2SCAN": 0.2}, "electron_barrier_shift_eV": {"r2SCAN": 0.01}}, {"relaxed_in": "r2SCAN", "place": "the first atomic layer of NiSi", "sort": "in place of Si", "height_over_the_boundary_A": 0.5, "neighbours": "3 Si at 1.76 to 1.80 Å", "replaces_atom": 103, "moved_off_that_site_A": 0.9, "counts_as_the_interface": true, "energy_eV": {"r2SCAN": 0.0, "HSE06": 0.0}, "electron_barrier_shift_eV": {"r2SCAN": 0.11, "HSE06": 0.14}}, {"relaxed_in": "r2SCAN", "place": "the first atomic layer of NiSi", "sort": "in place of Si", "height_over_the_boundary_A": 0.7, "neighbours": "3 Si at 1.81 to 1.97 Å and 1 Ni at 2.05 Å", "replaces_atom": 103, "moved_off_that_site_A": 0.5, "counts_as_the_interface": true, "energy_eV": {"r2SCAN": 0.09}, "electron_barrier_shift_eV": {"r2SCAN": 0.08}}, {"relaxed_in": "r2SCAN", "place": "the interior of NiSi", "sort": "in place of Si", "height_over_the_boundary_A": 8.1, "neighbours": "2 Si at 1.87 to 1.89 Å and 2 Ni at 1.96 to 2.22 Å", "replaces_atom": 135, "moved_off_that_site_A": 0.8, "counts_as_the_interface": false, "energy_eV": {"r2SCAN": 3.27, "HSE06": 3.48}}, {"relaxed_in": "r2SCAN", "place": "the interior of NiSi", "sort": "in place of Ni", "height_over_the_boundary_A": 8.1, "neighbours": "3 Si at 1.78 to 1.80 Å and 1 Ni at 1.98 Å", "replaces_atom": 131, "moved_off_that_site_A": 1.2, "counts_as_the_interface": false, "energy_eV": {"r2SCAN": 0.78}}, {"relaxed_in": "r2SCAN", "place": "the interior of NiSi", "sort": "in place of Ni", "height_over_the_boundary_A": 8.1, "neighbours": "3 Si at 1.77 to 1.80 Å and 1 Ni at 1.98 Å", "replaces_atom": 134, "moved_off_that_site_A": 1.2, "counts_as_the_interface": false, "energy_eV": {"r2SCAN": 0.73}}, {"relaxed_in": "r2SCAN", "place": "the interior of NiSi", "sort": "in place of Si", "height_over_the_boundary_A": 8.1, "neighbours": "2 Si at 1.83 to 1.84 Å and 3 Ni at 1.99 to 2.22 Å", "replaces_atom": 135, "moved_off_that_site_A": 1.0, "counts_as_the_interface": false, "energy_eV": {"r2SCAN": 3.28}}], "change_in_an_electrons_potential_energy": {"about": "In r²SCAN, with the dopant on that lowest site: the median over the other atoms in slices of 4 Å, against the deep atoms of Si.", "height_over_the_boundary_A": [-29, -26, -22, -18, -14, -10, -6, -2, 2, 6, 10, 14, 16], "eV": [0.0, 0.0, 0.0, 0.0, 0.0, 0.0, 0.0, 0.03, -0.02, -0.08, -0.11, -0.11, -0.11]}, "structures": {"about": "Cartesian positions in Å, both relaxed in r²SCAN. The doped one has the lowest site at the interface, and began from PET-MAD's relaxed structure. Atoms count from 1.", "cell": [[7.6993, 0.0, 0.0], [0.0, 7.6993, 0.0], [0.0, 0.0, 59.3897]], "boundary_z": 36.74, "held_atoms": [1, 2, 9, 10, 17, 18, 25, 26, 33, 34, 35, 36, 37, 38, 39, 40, 147, 148, 149, 150, 151, 152, 153, 154, 171, 172, 173, 174, 175, 176, 177, 178], "clean": ["Si 3.556 3.858 7.799", "Si 3.904 5.784 9.083", "Si 5.825 1.932 10.444", "Si 5.786 3.856 11.804", "Si 0.011 0.006 13.166", "Si 0.012 1.930 14.528", "Si 1.937 5.778 15.891", "Si 1.935 0.003 17.253", "Si 3.557 0.009 7.796", "Si 3.905 1.933 9.083", "Si 5.825 5.782 10.444", "Si 5.786 0.007 11.805", "Si 0.011 3.855 13.166", "Si 0.012 5.779 14.528", "Si 1.937 1.929 15.890", "Si 1.935 3.853 17.253", "Si 7.407 3.858 7.796", "Si 0.055 5.782 9.083", "Si 1.975 1.932 10.444", "Si 1.937 3.856 11.805", "Si 3.861 0.006 13.166", "Si 3.862 1.930 14.528", "Si 5.786 5.778 15.890", "Si 5.784 0.003 17.253", "Si 7.406 0.008 7.799", "Si 0.055 1.934 9.083", "Si 1.975 5.782 10.444", "Si 1.936 0.007 11.805", "Si 3.861 3.855 13.166", "Si 3.862 5.780 14.528", "Si 5.786 1.929 15.891", "Si 5.784 3.853 17.253", "H 2.082 3.857 7.602", "H 4.118 3.859 6.424", "H 2.084 0.009 7.591", "H 4.127 0.008 6.425", "H 0.279 3.859 6.425", "H 5.935 3.858 7.588", "H 5.932 0.008 7.600", "H 0.270 0.008 6.425", "Si 3.859 3.852 18.615", "Si 3.857 5.776 19.977", "Si 5.782 1.925 21.340", "Si 5.781 3.850 22.701", "Si 0.006 -0.002 24.063", "Si 0.001 1.922 25.426", "Si 1.928 5.769 26.794", "Si 1.928 0.003 28.147", "Si 3.855 3.844 29.509", "Si 3.859 0.002 18.615", "Si 3.858 1.926 19.977", "Si 5.782 5.775 21.338", "Si 5.780 -0.001 22.702", "Si 0.005 3.848 24.064", "Si 0.007 5.772 25.425", "Si 1.929 1.922 26.781", "Si 1.926 3.838 28.152", "Si 3.848 -0.007 29.513", "Si 0.009 3.852 18.615", "Si 0.008 5.776 19.977", "Si 1.932 1.925 21.338", "Si 1.931 3.848 22.702", "Si 3.855 -0.002 24.064", "Si 3.857 1.923 25.425", "Si 5.779 5.772 26.781", "Si 5.776 7.688 28.152", "Si -0.002 3.842 29.513", "Si 0.010 0.002 18.615", "Si 0.008 1.926 19.977", "Si 1.932 5.774 21.340", "Si 1.931 0.001 22.701", "Si 3.856 3.848 24.063", "Si 3.851 5.772 25.426", "Si 5.778 1.919 26.794", "Si 5.778 3.852 28.147", "Si 0.005 -0.005 29.509", "Si 3.829 5.765 30.875", "Si 5.771 1.904 32.279", "Si 5.777 3.892 33.576", "Si 0.016 0.007 34.948", "Si 7.343 1.905 36.366", "Si 3.870 1.921 30.871", "Si 5.776 5.771 32.189", "Si 5.762 7.633 33.616", "Si 7.671 3.826 34.983", "Si 0.278 5.784 36.328", "Ni 5.711 1.511 38.063", "Ni 5.641 5.404 40.013", "Ni 7.067 2.993 39.952", "Ni 7.149 6.713 38.418", "Si 4.907 7.123 38.496", "Si 7.265 0.743 39.878", "Si 0.269 5.192 39.936", "Si 5.413 3.681 38.493", "Ni 5.702 1.501 41.604", "Ni 5.645 5.414 43.167", "Ni 7.077 2.988 43.218", "Ni 7.123 6.811 41.546", "Si 4.842 7.041 41.595", "Si 7.313 0.703 43.198", "Si 0.212 5.178 43.202", "Si 5.453 3.766 41.587", "Si 5.757 5.413 37.058", "Si 7.679 1.916 30.875", "Si 1.922 5.754 32.279", "Si 1.927 0.042 33.577", "Si 3.866 3.857 34.947", "Si 3.494 5.755 36.365", "Si 0.021 5.770 30.871", "Si 1.927 1.921 32.189", "Si 1.912 3.784 33.616", "Si 3.821 7.676 34.983", "Si 4.127 1.934 36.328", "Ni 1.861 5.361 38.063", "Ni 1.791 1.555 40.013", "Ni 3.217 6.843 39.952", "Ni 3.299 2.863 38.418", "Si 1.058 3.274 38.496", "Si 3.416 4.592 39.878", "Si 4.119 1.342 39.936", "Si 1.563 7.531 38.493", "Ni 1.852 5.351 41.604", "Ni 1.795 1.564 43.167", "Ni 3.227 6.838 43.218", "Ni 3.274 2.961 41.546", "Si 0.992 3.191 41.595", "Si 3.464 4.552 43.198", "Si 4.061 1.329 43.202", "Si 1.604 7.615 41.587", "Si 1.907 1.563 37.058", "Ni 1.836 5.368 44.813", "Ni 1.794 1.559 46.457", "Ni 3.224 6.838 46.417", "Ni 3.272 2.939 44.824", "Si 1.011 3.174 44.820", "Si 3.465 4.565 46.432", "Si 4.068 1.321 46.430", "Si 1.603 7.654 44.816", "Ni 1.843 5.353 48.039", "Ni 1.795 1.554 49.633", "Ni 3.222 6.834 49.646", "Ni 3.274 2.944 48.051", "Si 0.991 3.185 48.040", "Si 3.461 4.565 49.681", "Si 4.069 1.315 49.676", "Si 1.602 7.620 48.042", "Ni 1.846 5.352 51.273", "Ni 1.801 1.547 52.890", "Ni 3.231 6.826 52.890", "Ni 3.276 2.932 51.273", "Si 1.002 3.167 51.273", "Si 3.466 4.553 52.890", "Si 4.075 1.312 52.890", "Si 1.611 7.626 51.273", "Ni 5.685 1.518 44.813", "Ni 5.644 5.409 46.457", "Ni 7.074 2.988 46.417", "Ni 7.122 6.789 44.824", "Si 4.860 7.024 44.820", "Si 7.315 0.715 46.432", "Si 0.219 5.170 46.430", "Si 5.453 3.804 44.816", "Ni 5.693 1.503 48.039", "Ni 5.645 5.404 49.633", "Ni 7.072 2.984 49.646", "Ni 7.124 6.794 48.051", "Si 4.840 7.035 48.040", "Si 7.311 0.716 49.681", "Si 0.220 5.164 49.676", "Si 5.452 3.770 48.042", "Ni 5.695 1.502 51.273", "Ni 5.651 5.397 52.890", "Ni 7.080 2.977 52.890", "Ni 7.125 6.782 51.273", "Si 4.851 7.017 51.273", "Si 7.315 0.703 52.890", "Si 0.225 5.162 52.890", "Si 5.460 3.776 51.273"], "doped": ["Si 3.556 3.858 7.856", "Si 3.904 5.784 9.140", "Si 5.822 1.929 10.501", "Si 5.772 3.853 11.862", "Si -0.006 -0.001 13.225", "Si -0.014 1.923 14.587", "Si 1.908 5.769 15.950", "Si 1.898 -0.007 17.312", "Si 3.557 0.009 7.854", "Si 3.905 1.933 9.140", "Si 5.821 5.778 10.501", "Si 5.772 0.003 11.862", "Si -0.006 3.849 13.224", "Si -0.013 5.772 14.587", "Si 1.908 1.919 15.949", "Si 1.898 3.842 17.313", "Si 7.407 3.858 7.853", "Si 0.055 5.782 9.141", "Si 1.972 1.929 10.501", "Si 1.923 3.852 11.862", "Si 3.844 -0.001 13.224", "Si 3.836 1.923 14.587", "Si 5.757 5.769 15.950", "Si 5.747 -0.007 17.312", "Si 7.406 0.008 7.856", "Si 0.055 1.934 9.140", "Si 1.972 5.778 10.502", "Si 1.922 0.003 11.862", "Si 3.844 3.849 13.225", "Si 3.836 5.772 14.587", "Si 5.757 1.919 15.950", "Si 5.747 3.843 17.313", "H 2.082 3.857 7.659", "H 4.118 3.859 6.482", "H 2.084 0.009 7.648", "H 4.127 0.008 6.482", "H 0.279 3.859 6.483", "H 5.935 3.858 7.645", "H 5.932 0.008 7.657", "H 0.270 0.008 6.482", "Si 3.819 3.839 18.676", "Si 3.808 5.763 20.038", "Si 5.731 1.909 21.403", "Si 5.721 3.835 22.763", "Si -0.057 -0.021 24.130", "Si -0.070 1.905 25.490", "Si 1.857 5.746 26.862", "Si 1.849 -0.016 28.209", "Si 3.771 3.818 29.592", "Si 3.819 -0.010 18.675", "Si 3.809 1.913 20.039", "Si 5.731 5.760 21.399", "Si 5.721 -0.018 22.765", "Si -0.058 3.831 24.128", "Si -0.066 5.753 25.496", "Si 1.858 1.903 26.844", "Si 1.849 3.813 28.223", "Si 3.761 -0.017 29.587", "Si -0.031 3.839 18.675", "Si -0.041 5.763 20.037", "Si 1.879 1.909 21.400", "Si 1.868 3.833 22.762", "Si 3.791 -0.022 24.126", "Si 3.785 1.905 25.484", "Si 5.697 5.747 26.848", "Si 5.682 7.669 28.209", "Si -0.086 3.811 29.578", "Si -0.031 -0.010 18.674", "Si -0.042 1.912 20.037", "Si 1.880 5.759 21.401", "Si 1.870 -0.016 22.764", "Si 3.791 3.829 24.121", "Si 3.777 5.749 25.487", "Si 5.700 1.902 26.854", "Si 5.691 3.827 28.217", "Si -0.088 -0.033 29.552", "Si 3.743 5.753 30.943", "Si 5.692 1.873 32.367", "Si 5.680 3.880 33.637", "Si -0.078 -0.032 35.083", "Si 7.301 1.949 36.406", "Si 3.771 1.899 30.973", "Si 5.697 5.755 32.249", "Si 5.679 7.594 33.710", "Si 7.548 3.896 35.089", "Si 0.219 5.787 36.542", "Ni 5.639 1.778 38.026", "Ni 5.668 5.405 40.156", "Ni 6.959 3.072 39.903", "Ni 7.315 6.672 38.624", "Si 5.131 6.867 38.385", "Si 7.304 0.849 39.827", "Si 0.282 5.127 40.036", "Si 5.245 4.107 38.323", "Ni 5.741 1.503 41.577", "Ni 5.653 5.429 43.143", "Ni 7.091 2.978 43.247", "Ni 7.191 6.857 41.500", "Si 4.881 7.082 41.599", "Si 7.344 0.701 43.189", "Si 0.196 5.185 43.196", "Si 5.434 3.732 41.633", "N 4.892 5.512 37.250", "Si 7.573 1.872 30.928", "Si 1.821 5.743 32.327", "Si 1.817 0.000 33.669", "Si 3.711 3.766 34.893", "Si 3.381 5.576 36.342", "Si -0.071 5.751 30.917", "Si 1.794 1.882 32.265", "Si 1.742 3.774 33.643", "Si 3.725 7.590 35.055", "Si 4.080 1.909 36.310", "Ni 1.817 5.297 38.148", "Ni 1.873 1.548 40.004", "Ni 3.333 6.858 39.932", "Ni 3.280 2.934 38.415", "Si 1.012 3.217 38.516", "Si 3.400 4.596 39.972", "Si 4.187 1.355 39.857", "Si 1.690 7.503 38.488", "Ni 1.869 5.355 41.670", "Ni 1.824 1.572 43.198", "Ni 3.264 6.851 43.226", "Ni 3.265 2.952 41.576", "Si 0.965 3.147 41.569", "Si 3.481 4.546 43.213", "Si 4.096 1.342 43.197", "Si 1.685 7.637 41.586", "Si 1.890 1.557 37.069", "Ni 1.843 5.373 44.774", "Ni 1.806 1.558 46.465", "Ni 3.232 6.837 46.408", "Ni 3.297 2.941 44.844", "Si 1.035 3.175 44.831", "Si 3.475 4.575 46.430", "Si 4.080 1.316 46.433", "Si 1.613 7.658 44.816", "Ni 1.854 5.354 48.050", "Ni 1.800 1.555 49.629", "Ni 3.228 6.835 49.650", "Ni 3.282 2.950 48.047", "Si 0.997 3.190 48.040", "Si 3.468 4.564 49.683", "Si 4.074 1.318 49.672", "Si 1.611 7.618 48.044", "Ni 1.846 5.352 51.273", "Ni 1.801 1.547 52.890", "Ni 3.231 6.826 52.890", "Ni 3.276 2.932 51.273", "Si 1.002 3.167 51.273", "Si 3.466 4.553 52.890", "Si 4.075 1.312 52.890", "Si 1.611 7.626 51.273", "Ni 5.705 1.516 44.829", "Ni 5.662 5.411 46.466", "Ni 7.087 2.995 46.413", "Ni 7.136 6.791 44.824", "Si 4.886 7.027 44.827", "Si 7.325 0.716 46.435", "Si 0.242 5.178 46.423", "Si 5.469 3.813 44.818", "Ni 5.701 1.504 48.038", "Ni 5.648 5.405 49.632", "Ni 7.076 2.986 49.646", "Ni 7.134 6.795 48.055", "Si 4.846 7.035 48.039", "Si 7.315 0.717 49.683", "Si 0.223 5.165 49.678", "Si 5.464 3.770 48.044", "Ni 5.695 1.502 51.273", "Ni 5.651 5.397 52.890", "Ni 7.080 2.977 52.890", "Ni 7.125 6.782 51.273", "Si 4.851 7.017 51.273", "Si 7.315 0.703 52.890", "Si 0.225 5.162 52.890", "Si 5.460 3.776 51.273"]}, "notes_on_the_results": {"warnings": ["At the interface r²SCAN puts N 0.34 eV lower as an interstitial, so the main values aren't those of its lowest site.", "In r²SCAN a site in the first atomic layer of Si is only 0.02 eV over the interface's lowest and gives a shift of +0.00 eV, so the shift hangs on which is taken.", "Inside Si, r²SCAN puts N 0.21 eV lower as an interstitial, so the main value from there isn't counted from its lowest site.", "In r²SCAN the segregation energy from Si changes by −0.20 eV at the lower density, so the main value isn't a lone dopant's.", "Inside NiSi, r²SCAN puts N 2.53 eV lower in place of Ni, so the main value from there isn't counted from its lowest site."]}, "run_times": ["r²SCAN relaxation in our DFT code, 48 runs (178 to 356 atoms): 211 to 1,368 s each on 16 vCPUs (AMD EPYC, Intel Xeon).", "search of the dopant's sites with the learned potential PET-MAD (178 atoms): 941 s on 16 vCPUs (AMD EPYC).", "r²SCAN single point in our DFT code, 36 runs (2 to 179 atoms): 3 to 716 s each on 16 vCPUs (AMD EPYC, Intel Xeon).", "run in our DFT code that needed a larger machine (179 atoms): 685 s on 32 vCPUs (AMD EPYC).", "r²SCAN single point in our DFT code (179 atoms): 1,079 s on 60 vCPUs (Intel Xeon).", "r²SCAN single point in our DFT code, 6 runs (178 to 356 atoms): 265 to 590 s each on 32 vCPUs (AMD EPYC).", "HSE06 single point in our DFT code, 7 runs (178 to 179 atoms): 420 to 1,015 s each on 60 vCPUs (AMD EPYC, Intel Xeon).", "HSE06 single point in our DFT code, 7 runs (178 to 179 atoms): 417 to 590 s each on 32 vCPUs (AMD EPYC).", "HSE06 single point in our DFT code (2 atoms): 7 s on 16 vCPUs (AMD EPYC).", "r²SCAN relaxation in our DFT code, 4 runs (356 atoms): 307 to 538 s each on 32 vCPUs (AMD EPYC).", "r²SCAN band edges of a bulk crystal in our DFT code, 2 runs (2 atoms): 5 s each on 16 vCPUs (AMD EPYC).", "HSE06 band edges of a bulk crystal in our DFT code (2 atoms): 7 s on 16 vCPUs (AMD EPYC)."]}